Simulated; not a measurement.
{"material": "amorphous Si₇₄Al₁₉Sr₇ oxynitride with 43% N", "family": "silicate glasses and oxynitrides", "design": {"base": "Si", "second": "Sr", "second_percent": 7, "third": "Al", "third_percent": 19, "fourth": null, "fourth_percent": 0, "nitrogen": 43}, "nominal_atomic_percent": {"Al": 7.57, "N": 25.87, "O": 34.29, "Si": 29.48, "Sr": 2.79}, "method": "One cell of this glass, which learned potentials quenched from the melt and DFT then relaxed. One cell's values scatter about the glass's. Springs kept the hot anions from pairing. So fast a quench leaves more disorder than a real glass has, and the composition may really crystallise or unmix. VASP then calculated the cells in r²SCAN+rVV10 at one k-point, without spin. A cell counts as relaxed if no force is over 0.15 eV/Å. A learned potential proposes how the ions follow a strain or a field, and directions in which it slides are pinned. That can leave one cell's modulus a fifth too high. The moduli are Voigt's averages, an upper bound. Neighbours are counted within 1.32 times the cation's usual distance to its three nearest anions, and their means are over the cations. The mean bond length averages each kind of bond's median. The formation energy is from the elements' crystals and molecules, whose runs had their own cutoff and k-meshes, with no correction. The electrons' responses are plain r²SCAN's. The spectrum is of independent electrons on a finer mesh, with the empty bands raised by HSE06's shift. Tauc's line is fitted where α is 30,000 to 200,000 per cm, and no gap is given where it ends well below the cells' lowest transitions. The index is at 633 nm, from ε∞ in a finite field, with that spectrum's dispersion.", "check_against_measurements": {"summary": "Against measurements on dense films and bulk glasses of oxides and oxynitrides, this method's mean error, and its root-mean-square error in a change, were: density 1% low and 5% (45 cases); Young's modulus 18% low and 21% (29 cases); index 1% high and 3% (34 cases); dielectric constant κ 3% low and 37% (76 cases); Tauc gap 13% low and 23% (31 cases, and 1 with no value). Over amorphous materials of all sorts, they were 1% high and 2% for 50 bond lengths, and 1% high and 13% for 53 coordination numbers. No formation energy or thermal conductivity was compared.", "properties": {"density": {"bar": "met", "least_change_taken_as_resolved": "12%"}, "Young's modulus": {"bar": "missed, with an error in a change of 21% (23% among films), against a bar of 11% and 64% for predicting no change", "least_change_taken_as_resolved": "26%"}, "refractive index": {"bar": "missed, with an error in a change of 4.1% among films, against a bar of 3.5% and 19% for predicting no change", "least_change_taken_as_resolved": "7%"}, "dielectric constant κ": {"bar": "missed, with an error in a change of 37% (45% among films), against a bar of 15% and 90% for predicting no change", "least_change_taken_as_resolved": "45%"}, "Tauc gap": {"bar": "missed, with an error in a change of 23%, against a bar of 9% and 39% for predicting no change", "least_change_taken_as_resolved": "26%"}, "mean bond length": {"bar": "missed, with an error in a change of 2.7% among films, against a bar of 2% and 22% for predicting no change", "least_change_taken_as_resolved": "4%"}, "mean coordination number": {"bar": "missed, with an error in a change of 13% (15% among films), against a bar of 10% and 69% for predicting no change", "least_change_taken_as_resolved": "17%"}}}, "atoms_in_the_cell": {"Al": 8, "N": 26, "O": 35, "Si": 30, "Sr": 2}, "density_g_per_cm3": 2.967, "youngs_modulus_gpa": 148.08, "mean_coordination": 4.2, "mean_bond_length_angstrom": 1.796, "formation_energy_ev_per_atom": -2.136, "static_dielectric_constant": 8.051, "refractive_index": 1.783, "tauc_gap_ev": 4.98, "bulk_modulus_gpa": 100.409, "shear_modulus_gpa": 59.034, "electronic_dielectric_constant": 3.112, "hse06_gap_between_levels_at_gamma_ev": 4.561, "failures": [], "structure_from_the_learned_potential": {"cubic_cell_side_angstrom": 10.655, "positions_angstrom": {"Al": [[3.986, 3.106, 4.584], [10.084, 5.288, 2.236], [6.081, 5.195, 3.153], [9.784, 8.112, 1.025], [5.157, 9.407, 9.354], [6.779, 7.557, 5.0], [0.863, 0.012, 6.258], [1.267, 7.511, 6.416]], "N": [[7.549, 2.763, 2.09], [3.587, 5.003, 4.765], [10.182, 1.365, 5.331], [9.585, 8.806, 10.031], [2.996, 7.627, 1.338], [7.962, 7.662, 1.068], [9.551, 6.423, 3.666], [8.583, 2.535, 7.579], [7.442, 1.911, 4.906], [8.315, 6.638, 6.032], [2.893, 10.406, 1.555], [4.129, 0.183, 9.874], [7.444, 3.836, 9.946], [1.199, 3.986, 10.597], [9.883, 4.816, 8.754], [9.784, 4.162, 5.802], [10.574, 7.749, 7.7], [4.226, 5.026, 7.566], [9.974, 3.527, 3.111], [5.518, 9.038, 1.795], [1.854, 2.31, 1.859], [2.154, 6.275, 9.585], [1.501, 1.21, 10.004], [1.299, 0.1, 3.747], [1.739, 9.104, 9.831], [1.794, 9.151, 5.841]], "O": [[2.144, 0.918, 7.128], [7.922, 8.534, 7.709], [1.584, 4.772, 7.819], [6.153, 6.886, 3.306], [6.412, 9.166, 5.556], [9.116, 5.155, 0.774], [5.944, 4.836, 1.44], [5.514, 6.663, 5.788], [8.048, 0.164, 6.827], [0.164, 10.491, 8.018], [4.186, 7.968, 9.534], [5.282, 2.536, 0.513], [4.234, 2.572, 6.215], [1.728, 5.459, 2.843], [1.095, 6.137, 5.355], [3.572, 9.181, 3.729], [6.751, 9.128, 9.86], [1.389, 7.92, 3.491], [0.333, 6.781, 1.317], [8.201, 6.639, 9.165], [0.427, 2.599, 7.874], [10.033, 8.997, 2.456], [7.564, 4.662, 4.15], [5.583, 9.94, 7.72], [9.814, 9.426, 4.788], [3.563, 1.581, 3.774], [6.461, 1.483, 9.164], [7.772, 8.47, 3.597], [6.25, 3.483, 7.513], [1.487, 3.511, 4.707], [5.51, 3.538, 3.685], [9.361, 0.856, 2.79], [9.934, 2.212, 0.66], [2.969, 6.916, 6.89], [4.107, 2.71, 8.9]], "Si": [[0.189, 9.008, 8.932], [9.227, 2.336, 2.106], [7.108, 2.987, 3.784], [2.761, 7.741, 10.234], [2.427, 1.02, 2.689], [4.652, 3.403, 7.534], [0.898, 4.952, 9.334], [8.636, 5.089, 9.909], [7.964, 8.183, 10.093], [1.686, 7.018, 2.209], [4.958, 1.623, 9.812], [6.63, 3.482, 0.812], [1.92, 5.093, 4.493], [0.922, 2.434, 0.481], [8.898, 7.264, 7.505], [1.148, 1.259, 8.366], [10.237, 0.166, 3.934], [9.39, 8.18, 3.701], [2.548, 10.579, 10.51], [7.247, 2.788, 8.572], [2.832, 5.768, 8.112], [6.781, 8.098, 2.212], [10.539, 3.082, 4.673], [3.918, 9.079, 2.067], [1.996, 9.236, 4.193], [8.906, 5.456, 4.972], [9.87, 3.632, 7.494], [4.192, 5.915, 6.089], [8.461, 1.545, 6.129], [6.982, 9.632, 6.978]], "Sr": [[4.23, 0.02, 5.833], [3.347, 4.204, 1.054]]}}, "structure_relaxed_by_dft": {"cubic_cell_side_angstrom": 10.65, "positions_angstrom": {"Al": [[3.962, 3.118, 4.566], [10.121, 5.282, 2.234], [6.123, 5.186, 3.118], [9.784, 8.145, 1.031], [5.146, 9.389, 9.339], [6.779, 7.559, 4.997], [0.864, 0.039, 6.238], [1.258, 7.526, 6.419]], "N": [[7.542, 2.757, 2.092], [3.566, 5.024, 4.748], [10.164, 1.349, 5.32], [9.572, 8.827, 10.027], [3.003, 7.609, 1.34], [7.971, 7.675, 1.08], [9.548, 6.412, 3.661], [8.582, 2.528, 7.573], [7.386, 1.887, 4.928], [8.305, 6.623, 6.028], [2.888, 10.391, 1.557], [4.126, 0.174, 9.866], [7.454, 3.825, 9.947], [1.204, 3.989, 10.604], [9.882, 4.824, 8.748], [9.774, 4.147, 5.793], [10.564, 7.753, 7.7], [4.23, 5.033, 7.549], [9.979, 3.516, 3.105], [5.518, 9.038, 1.805], [1.871, 2.316, 1.853], [2.144, 6.267, 9.572], [1.509, 1.21, 10.0], [1.293, 0.095, 3.743], [1.73, 9.096, 9.837], [1.789, 9.163, 5.85]], "O": [[2.147, 0.946, 7.108], [7.902, 8.505, 7.719], [1.601, 4.745, 7.811], [6.16, 6.876, 3.301], [6.424, 9.171, 5.553], [9.131, 5.151, 0.787], [5.951, 4.842, 1.411], [5.494, 6.697, 5.78], [8.059, 0.155, 6.846], [0.181, 10.491, 8.015], [4.17, 7.955, 9.518], [5.277, 2.534, 0.506], [4.24, 2.592, 6.196], [1.659, 5.45, 2.85], [1.068, 6.135, 5.382], [3.578, 9.179, 3.74], [6.73, 9.106, 9.864], [1.405, 7.912, 3.502], [0.335, 6.815, 1.307], [8.198, 6.632, 9.185], [0.418, 2.599, 7.883], [10.036, 9.016, 2.479], [7.569, 4.641, 4.142], [5.581, 9.939, 7.716], [9.799, 9.404, 4.803], [3.557, 1.578, 3.777], [6.459, 1.472, 9.153], [7.77, 8.469, 3.601], [6.25, 3.483, 7.521], [1.485, 3.505, 4.716], [5.496, 3.552, 3.673], [9.34, 0.851, 2.783], [9.935, 2.198, 0.655], [2.96, 6.923, 6.88], [4.104, 2.71, 8.894]], "Si": [[0.184, 9.012, 8.929], [9.221, 2.335, 2.1], [7.087, 2.962, 3.787], [2.749, 7.728, 10.232], [2.427, 1.017, 2.685], [4.649, 3.409, 7.526], [0.904, 4.934, 9.323], [8.644, 5.084, 9.921], [7.96, 8.182, 10.096], [1.685, 7.019, 2.209], [4.956, 1.613, 9.801], [6.634, 3.469, 0.807], [1.895, 5.099, 4.511], [0.928, 2.434, 0.481], [8.898, 7.25, 7.501], [1.159, 1.268, 8.361], [10.22, 0.126, 3.901], [9.385, 8.157, 3.713], [2.549, 10.573, 10.505], [7.253, 2.777, 8.569], [2.834, 5.768, 8.1], [6.785, 8.099, 2.217], [10.531, 3.062, 4.666], [3.919, 9.07, 2.077], [2.002, 9.236, 4.206], [8.909, 5.442, 4.965], [9.863, 3.632, 7.485], [4.183, 5.928, 6.074], [8.451, 1.534, 6.121], [6.988, 9.625, 6.985]], "Sr": [[4.27, 0.044, 5.808], [3.364, 4.232, 1.033]]}}, "run_times": ["melt and quench on the learned potential PET-MAD-S 1.6 (with VASP's single points, to correct its pressure), 6 runs (98 to 103 atoms): 5,662 to 9,898 s each on 4 vCPUs (AMD EPYC).", "r²SCAN+rVV10 relaxation in VASP, 6 runs (98 to 103 atoms): 171 to 489 s each on 16 vCPUs (AMD EPYC, Intel Xeon).", "r²SCAN response to a field in VASP, 4 runs (98 to 101 atoms): 450 to 945 s each on 16 vCPUs (AMD EPYC, Intel Xeon).", "r²SCAN+rVV10 force constants in VASP, 4 runs (98 to 101 atoms): 348 to 628 s each on 16 vCPUs (AMD EPYC, Intel Xeon).", "r²SCAN+rVV10 elastic constants in VASP, 6 runs (98 to 103 atoms): 497 to 1,054 s each on 16 vCPUs (AMD EPYC, Intel Xeon).", "HSE06 levels in VASP, 4 runs (98 to 101 atoms): 84 to 302 s each on 16 vCPUs (AMD EPYC, Intel Xeon).", "r²SCAN optical spectrum in VASP, 4 runs (98 to 101 atoms): 281 to 440 s each on 16 vCPUs (AMD EPYC, Intel Xeon)."]}